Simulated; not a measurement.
{"formula": "Ga2Ti2O7", "space_group": "P2_1/c", "property": "large polarons", "method": {"name": "r²SCAN, by Fröhlich's model and Feynman's solution of it, from the band masses, the Born charges and the vibrations at Γ", "program": "dft", "known_error": "In our tests on six simple semiconductors and halides, the electrons' coupling lay within 20% of the value that follows from measurements in five (listed by Devreese, arXiv:cond-mat/0004497) and was half of it in CuCl (whose measured phonon we took from memory), and holes, edges of d or f bands and compounds of Pb, Bi or Po weren't tested."}, "notes": ["Masses are in electron masses, at the polar phonons' energy from each band edge, and α is the Fröhlich coupling. The model leaves out short-range forces, which can trap a carrier whatever its α.", "Here k is in the reciprocal vectors of the cell that is given.", "The remaining notes are on the crystal's structure and ground state.", "In a wide-gap oxide of Ti, V, Nb, Ta, Mo or W, the gap in r²SCAN is typically 0 to 15% below the measured edge of absorption, by our tests."], "structure": {"cell": {"a": 5.208, "b": 9.813, "c": 5.453, "beta": 98.59}, "sites": [["Ga", "4e", 0.3328, 0.187, 0.6557], ["Ti", "4e", 0.1673, 0.6167, 0.3273], ["O", "2a", 0, 0, 0], ["O", "4e", 0.0962, 0.2239, 0.3457], ["O", "4e", 0.3093, 0.001, 0.647], ["O", "4e", 0.431, 0.7172, 0.5244]], "relaxed_in": "r²SCAN", "starting_structure": "a calculated one from the Alexandria database"}, "values": {"electron_frohlich_coupling": 4.31, "electron_polaron_binding_meV": 363, "electron_polaron_mass_m_e": 15, "hole_frohlich_coupling": 3.05, "hole_polaron_binding_meV": 256, "hole_polaron_mass_m_e": 4.1, "mean_longitudinal_polar_phonon_meV": 80}, "ground_state": {"method": "r²SCAN", "program": "dft", "energy_above_hull_meV_per_atom": 97, "magnetic_order": "none"}, "notes_on_the_results": {"notes": ["ε∞ is 3.95 and ε₀ is 10.6, and 1/ε∞ − 1/ε₀, as a mean over directions, is 0.159. The longitudinal polar modes that screen most lie between 35 and 123 meV. One mean stands for them only roughly.", "Electrons, at a point near k = (0.2, 0, −0.35): the conductivity mass is 4.8, and α uses ⟨√m⟩² = 3.9. Summed over the polar modes, α is 4.31, and with a mean phonon of 79 meV the length √(ħ/2mω) is 3.5 Å. The polaron is bound by 363 meV, and its mass is 15. By direction and band, the masses run from about 2.4 to 10 or more, so one mass stands for them only roughly. So heavy a carrier, with so short a length, may really be a small polaron, which this model doesn't describe. Many carriers would lie further from the edge than the band was followed, so the conductivity mass and the polaron's mass are rough. The band is no ellipsoid, and by a rough estimate its warping could change the polaron's mass by a tenth to a fifth. At Γ the conduction bands are within 0.04 eV of this edge, which a parabola with that conductivity mass wouldn't be, so the electrons' values are rough.", "Holes, at Γ: the conductivity mass is 1.9, and α uses ⟨√m⟩² = 2.0. Summed over the polar modes, α is 3.05, and with a mean phonon of 80 meV the length √(ħ/2mω) is 4.8 Å. The polaron is bound by 256 meV, and its mass is 4.1. With the band's anisotropy, the coupling adds to the polaron's mass, to first order, as α = 3.77 would in a round band. By direction and band, the masses run from about 0.91 to 8.0 or more, so one mass stands for them only roughly. So heavy a carrier, with so short a length, may really be a small polaron, which this model doesn't describe.", "Each band within 0.12 eV of an edge is calculated out to 0.4 Å⁻¹ from it, and interpolated smoothly between the calculated directions. The conductivity mass is from the carriers' mean squared speed in those bands, by Boltzmann's weights. Their kT is set to two fifths of the phonons' energy, so that a parabolic band's current would be carried at that energy.", "For the coupling and the range of masses, a band is taken as a parabola in each direction, which understates α and the polaron's mass where it flattens further out. Where it doesn't reach the phonons' energy, the parabola is fitted where it comes nearest to that, and is rough. In the coupling, a split-off band counts by its Boltzmann factor at 300 K, or is left out if it's over 0.04 eV away and flat in some direction. A polaron's mass is the conductivity mass times the factor that Feynman's whole solution gives for the ellipsoid that best fits its band."]}, "run_times": {"this_property": ["r²SCAN DFPT Γ-point phonons, permittivity and Born charges with their ground state (22 atoms, 40 k-points, further k-points of its own for the field's response): 55 s on 16 vCPUs (AMD EPYC).", "r²SCAN single point with band energies, 2 runs (22 atoms, 40 k-points): 13 s (bands at 105 k-points) and 20 s (bands at 197 k-points) on 16 vCPUs (AMD EPYC).", "r²SCAN single point with band energies (22 atoms, 40 k-points, bands at 1 k-point): 11 s on 4 vCPUs (AMD EPYC).", "Together these used 24 vCPU-minutes."]}}